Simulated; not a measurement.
{"formula": "Sc4ON", "space_group": "Imma", "property": "magnetic ground state among collinear orders", "method": {"name": "r²SCAN", "program": "dft", "known_error": "On metals with no moment on V to Ni or in an f shell in our tests, it told rightly whether a magnet has a net moment or is an antiferromagnet in 4 of 7, gave moments to 7 of 18 that have no magnetic order, and made weak magnets' moments several times too large. Its competing phases and elements may have used any of our builds. Put on one zero, their energies agreed within 0.13 meV per atom in nine of ten, but about one magnetic run in fifty ended in another state."}, "notes": ["The polarisation is averaged over about 0.1 eV."], "values": {"magnetic_order": "ferromagnetic", "kind_of_order_is_decided_in_this_method": false, "net_moment_μB_per_formula_unit": 0.2, "magnetisation_T": 0.025, "spin_polarisation_at_fermi_level_percent": 24}, "structure": {"cell": {"a": 6.431, "b": 6.435, "c": 9.076}, "sites": [["Sc", "8h", 0, 0.0129, 0.2467], ["Sc", "8i", 0.2412, 0.25, 0.007], ["O", "4a", 0, 0, 0], ["N", "4c", 0.25, 0.25, 0.25]], "relaxed_in": "r²SCAN", "starting_structure": "a calculated one from the Alexandria database"}, "ground_state": {"method": "r²SCAN", "program": "dft", "energy_above_hull_meV_per_atom": 85}, "notes_on_the_results": {"notes": ["The magnetic order is undecided, since a rougher run with opposed spins, which are slight within the atomic spheres, ended near or below parallel spins and wasn't followed up. The values are for the lowest of the other states. The pairs that O or N bridges at over 140° are Sc–N–Sc at 4.41 Å (180°) and 4.43 Å (180°); and Sc–O–Sc at 4.47 Å (180°). The moment lies between the atoms. DFT often gives a metal weak moments that the real one lacks, so this one's may not be real.", "No state is clearly lower than this one, of those found from eight collinear starts. One rougher run, whose opposed spins are slight within the atomic spheres, ended 0.4 meV per Sc below parallel spins, and isn't counted among the other states."]}}